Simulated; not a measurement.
{"formula": "Rb4LiF6", "space_group": "Cc", "property": "orbital make-up of the electronic states", "method": {"name": "r²SCAN, with Löwdin's projections of the states", "program": "our DFT code", "known_error": "In our tests on 61 crystals, our DFT code and VASP agreed within 0.05 eV on a centre and 1 point on a share nine times in ten, but another choice of orbitals often changes a share by 10 to 60% of itself, and typically moves a centre by 0.1 eV, or by 0.3 for an early metal's d and 0.7 for a metal's p."}, "notes": ["Our DFT code projects the states on free atoms' orbitals, made orthogonal by Löwdin's method, and our own script averages over energy, so counts and shares are approximate.", "A shell's centre is the mean energy of the middle 80% of its filled states, over all its element's atoms, and its marks are the means around their 10% and 90% points. Its count includes its share of the bonds, so a formally empty shell has one too.", "What a shell has below the lowest energy that is counted, as in the 2s bands of N, O and F, is left out, so its count can be short.", "Energies are from the valence-band top, and states are counted down to −12 eV, or −17 for Rb 4p. A shell may have gaps between its marks, so its centre is a mean and needn't be a level. Weight in a distant band can pull a mark far out, and the centre too.", "The shares of the highest filled and the lowest empty state are means over any states that are degenerate with them. Those within 0.3 eV can differ, since a flatter band nearby can outweigh that state.", "The rest of the states lies in shells that aren't named, such as most elements' outer s, or in no orbital, as between the atoms. Most metals' empty p shells aren't projected on, so their neighbours' counts and shares take in part of that weight.", "These states are calculated without spin–orbit coupling, which would split Rb 4p.", "The remaining notes are on the crystal's structure and ground state.", "Where the moments lie on non-metals, the gap in r²SCAN can be far narrower than a hybrid functional's.", "r²SCAN can choose the wrong magnetic order, or give one to a crystal that really has none."], "caution": "The crystal's structure or ground state is in some doubt; see the notes after the results.", "structure": {"cell": {"a": 13.739, "b": 6.393, "c": 11.419, "beta": 109.65}, "sites": [["Rb", "4a", 0, 0.0424, 0], ["Rb", "4a", 0.0555, 0.415, 0.7769], ["Rb", "4a", 0.2309, 0.3962, 0.598], ["Rb", "4a", 0.3241, -0.0673, 0.4122], ["Li", "4a", 0.2482, 0.0942, 0.1513], ["F", "4a", 0.0271, 0.3787, 0.4862], ["F", "4a", 0.1573, 0.0559, 0.7041], ["F", "4a", 0.179, 0.2144, 0.0037], ["F", "4a", 0.2792, 0.4701, 0.3642], ["F", "4a", 0.3461, 0.2886, 0.2694], ["F", "4a", 0.3604, 0.0643, 0.6544]], "relaxed_in": "r²SCAN", "starting_structure": "a calculated one from the Alexandria database"}, "values": {"filled_shells": {"Rb 4p": {"electrons_per_atom": 6.0, "centre_eV": -7.78, "lower_mark_eV": -8.2, "upper_mark_eV": -7.3}, "F 2p": {"electrons_per_atom": 5.7, "centre_eV": -1.16, "lower_mark_eV": -3.0, "upper_mark_eV": -0.1}}, "shares_within_0.3_eV_of_the_valence_band_top_percent": {"F 2p": 96, "the rest": 4}, "shares_within_0.3_eV_of_the_conduction_band_bottom_percent": {"F 2p": 98, "the rest": 2}, "shares_of_the_highest_filled_state_percent": {"F 2p": 96, "the rest": 4}, "shares_of_the_lowest_empty_state_percent": {"F 2p": 97, "the rest": 3}, "other_spins_edge_below_the_valence_band_top_eV": 0.0, "other_spins_edge_above_the_conduction_band_bottom_eV": 4.88, "top_and_bottom_have_opposite_spins": false}, "ground_state": {"method": "r²SCAN", "program": "our DFT code", "energy_above_hull_meV_per_atom": 81, "magnetic_order": "ferromagnetic", "kind_of_order_is_decided_in_this_method": false}, "notes_on_the_results": {"notes": ["The highest energy at which Rb 4p holds most of the states is −7.26 eV, and the next band begins 2.35 eV above that.", "The remaining notes are on the crystal's structure and ground state.", "The crystal's relaxation moved far from the starting structure.", "The magnetic order is undecided, since the lowest states are too close to rank with confidence."]}, "run_times": {"this_property": ["Our DFT code, r²SCAN single point with density of states (22 atoms, 75 k-points, 600-point k-mesh for the density of states, spin-polarised): 6.0 min on 16 vCPUs (Intel Xeon)."]}}